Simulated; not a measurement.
{"formula": "Sr3Cu4Al2", "space_group": "C2/m", "property": "optical response and colour of a metal", "method": {"name": "r²SCAN", "program": "dft", "known_error": "In our tests on 21 metals, its reflectance near 633 nm missed the measured one by 4 percentage points in the median, but by 19 to 28 in copper, TiN and AuAl₂, and in an earlier test by 38 in VN."}, "notes": ["The spectrum is that of independent particles, without local fields or spin–orbit coupling. The free electrons' damping isn't calculated, but taken as 0.1 eV. The transitions between bands are smeared by 0.1 eV, and their lifetimes, which would smooth peaks and dips, are left out.", "A reflectance is a flat surface's at normal incidence, and the colour is that of its mirror reflection in daylight. They and ε are means over polarisations. The film is free-standing and has that mean ε, and the sunlight is AM1.5G. The sphere is far smaller than the wavelength, and a value for a range is a mean over photon energy.", "r²SCAN puts the filled d bands of Cu too high, so any transitions from them begin too low, in a true metal by some tenths of an eV.", "The lowest plasmon is taken as the first energy at which ε₁ rises through zero with an ε₂ under 2, or under 5 if that zero is sharp. The strongest peak of energy loss can lie far higher."], "structure": {"cell": {"a": 11.249, "b": 4.343, "c": 8.587, "beta": 101.8}, "sites": [["Sr", "2a", 0, 0, 0], ["Sr", "4i", 0.3772, 0, 0.6159], ["Cu", "4i", 0.0917, 0, 0.6521], ["Cu", "4i", 0.249, 0, 0.9192], ["Al", "4i", 0.3243, 0, 0.2096]], "relaxed_in": "r²SCAN", "starting_structure": "a calculated one from the Alexandria database"}, "values": {"unscreened_plasma_energy_of_free_electrons_eV": 3.54, "least_unscreened_plasma_energy_over_polarisations_eV": 1.82, "polarisation_of_plasmon_and_onset": "in the direction in which the crystal conducts best", "lowest_plasmon_eV": 3.17, "interband_onset_eV": null, "width_of_clear_window_above_plasmon_eV": 0.0, "reflectance_percent": {"450 nm": 59, "550 nm": 66, "633 nm": 67, "650 nm": 67}, "permittivity_at_633_nm": {"ε1": -11, "ε2": 11}, "interband_ε2": {"0.5 eV": 78, "0.75 eV": 46, "1 eV": 33, "1.25 eV": 27, "1.5 eV": 19, "2 eV": 10, "3 eV": 4.0, "5 eV": 4.9}, "plasmonic_quality_−ε1/ε2_at_633_nm": 0.94, "colour_CIELAB": {"L*": 85, "a*": -2, "b*": 6, "C*": 6}, "sunlight_absorbed_by_an_opaque_piece_percent": 34, "daylight_through_a_10_nm_film_percent": 41, "width_of_hyperbolic_range_eV": 0.0, "absorption_of_a_small_sphere_in_water_um2_per_um3": {"400 to 700 nm": 35, "700 to 1350 nm": 4.9}, "mean_interband_ε2_from_800_to_2500_nm": 37}, "ground_state": {"method": "r²SCAN", "program": "dft", "energy_above_hull_meV_per_atom": 35, "magnetic_order": "none"}, "notes_on_the_results": {"notes": ["The free electrons' plasma energy is 3.54 eV (4.8 along b, 3.3 at 35° from c and 1.8 at 23° from a). The plasmon is given for light polarised in the direction in which the crystal conducts best. With the transitions between bands, the lowest plasmon lies at 3.17 eV, where that polarisation's ε₁ rises through zero and ε₂, with the free electrons' part, is 2.8. With such a loss a zero counts only if its width is under a fifth of its energy, and this one's width is 0.43 eV.", "Up to 8 eV, the mean ε₂ of the transitions between bands has a local peak of 5.8 at 4.4 eV. For light polarised in the direction in which the crystal conducts best, the ε₂ of the transitions between bands is already over 1 at 0.3 eV, the lowest energy that is looked at, so no onset is given. It is over 1 at the plasmon, so no clear window, in which it would stay under 1, opens there.", "At 633 nm, by axis, ε is −19 + 13i at 33° from c, −13 + 8.4i along b and −0.22 + 13i at 21° from a. Depending on the polarisation, the reflectance runs from 47 to 79%, a contrast of 32 points.", "Between 0.5 and 5 eV, a small sphere of it in water absorbs with its most prominent peak at 2.91 eV, where its cross-section for each volume is 73 μm² per μm³ and ε is −2.6 + 2.7i for the polarisation that absorbs most. By 5 eV that cross-section has risen further, to 96. The sphere's plasmon needs ε₁ near −3.5 and a small ε₂.", "From 3.17 eV to 4.86 eV, ε₁ is negative for one polarisation and positive for another, and that is the widest of several such stretches. But to count as hyperbolic it has to be larger in size than ε₂ in both, and no such range is 0.05 eV wide. Within that stretch it comes nearest at 3.32 eV, where ε is −2.8 + 3.0i at 34° from c and 2.3 + 4.1i along b."]}, "run_times": {"this_property": ["r²SCAN single point with independent-particle optics (9 atoms, 300 k-points, 130 bands, k·p interpolation between the k-points): 2.4 min on 4 vCPUs (AMD EPYC)."]}}